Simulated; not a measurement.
{"fragment": "SiHCH3", "formula": "SiCH4", "face": "Mo₅Si₃(110)", "about": "Part of a network of reactions for the thermal atomic layer deposition of Mo5Si3 on itself. The slab was cut from the crystal at rev-vdW-DF2's lattice (a = 9.661, c = 4.905 Å), and is 6.8 Å thick, with its lowest 39% of atoms held and Si outermost. In rev-vdW-DF2 it had the lowest surface energy of 18 endings of 3 low-index faces that aren't polar, each in its smallest cell, at chemical potentials midway between those of the film's equilibria with its two neighbouring solids. In rev-vdW-DF2's tests of this slab with Cl, CO and an adatom, a finer k-mesh than the energies' moved an energy of adsorption by up to 0.01 eV (0.7%), a wider cell (where the site was the same) by 0.010 eV (0.5%), and more held layers by 0.11 eV (5.8%), where the percentages are of those energies' mean size.", "method": "Plane-wave PAW DFT. rev-vdW-DF2 made the structures and vibrations, from starts that learned potentials proposed, and r²SCAN+rVV10, optB88-vdW and RPBE are single points on those structures. optB88-vdW is close kin to rev-vdW-DF2, so their agreement shows little, and RPBE has no dispersion, so it binds large fragments too weakly. A star marks what is adsorbed. Each fragment is alone in its cell on a clean face, where a film that grows is crowded and rough. Energies are electronic, with no zero-point energy unless they say so. The slab is Mo30Si24, with its lowest 21 atoms held, in a cell of 1.01 nm² by 25 Å, with a dipole correction. Its k-mesh is 2×2 shifted for structures and 3×3 for energies, which are extrapolated from a Gaussian smearing of 0.2 eV. Each energy had a search for lower electronic states. rev-vdW-DF2's also tested for a magnet, and the other methods have spin only where it found one. Free molecules and solids were relaxed in rev-vdW-DF2 too, in cells and meshes of their own, and each method has one cutoff for them and the slab. Atoms count as bonded within 1.22 times the sum of their covalent radii plus 0.1 Å, and hollows of different stacking aren't told apart. Wavenumbers are with the slab held still, so by the reduced mass the stretch of a bond to one of its atoms is too low, by up to about half where that atom is much the lighter.", "search": "The learned potential PET-MAD relaxed 40 starts, which were made by docking it at random sites. It then tried 16 changes to the lowest. Another learned potential relaxed 96 more starts. DFT relaxed 5 of the proposed structures.", "known_errors": ["Against 9 binding energies of H, O and small molecules on Ru, Rh and Ir, derived from measurements, the mean absolute error was 0.33 eV (29% of the mean size) in rev-vdW-DF2, 0.49 (43%) in r²SCAN+rVV10, 0.33 (29%) in optB88-vdW and 0.29 (25%) in RPBE. In rev-vdW-DF2, all of them were too strong. RPBE's error is mostly that of NH₃ and two alkanes, which it binds too weakly or not at all. In rev-vdW-DF2, 7 differences between them of over 0.2 eV (0.61 on average) were 25% off, and 100% had the right sign. So rev-vdW-DF2 missed our pass mark (0.2 eV and 25%, with differences under 50% off and 85% right in sign). Trends between faces are barely tested. No measured case had a halogen, a precursor or a large ligand, or was on Mo or a compound.", "A random 75 early fragments were searched again, about three times as hard and from another seed. In rev-vdW-DF2 that found a state over 0.1 eV lower (3% of a mean formation energy) in 6 of them, by at most 0.8 eV. The larger ones among them had had about 50 to 65 starts on PET-MAD, where later ones have 112."], "first_starts_that_became_something_else_on_PET-MAD": {"SiCH3* + H*": 1}, "formation_energy_eV": {"reaction": "CH4(g) + SiH4(g) → SiHCH3* + 2 H2(g)", "rev-vdW-DF2": -0.69, "r²SCAN+rVV10": -0.74, "optB88-vdW": -0.58, "RPBE": -0.04, "range": "0.70 eV, 137% of their mean size (0.16 eV without RPBE)", "signs": "agree"}, "in_rev-vdW-DF2": {"bonded": "Si to 2 Mo and 1 Si; H to 1 Mo", "bonds_to_the_slab_Å": {"Si5–Mo(s)": [2.4, 2.59], "Si5–Si(s)": [2.46], "H6–Mo(s)": [1.83]}, "own_bonds_Å": {"C1–H2": 1.1, "C1–H3": 1.1, "C1–H4": 1.1, "C1–Si5": 1.87, "Si5–H6": 1.65}, "bader_charge_e": -0.06, "bader_charges_e": {"C1": -0.72, "H2": 0.04, "H3": 0.04, "H4": 0.04, "Si5": 1.11, "H6": -0.56}, "work_function_eV": {"clean": 4.92, "with_it": 4.35}, "d_band_centre_of_the_bonded_atoms_when_clean_eV": -0.32, "largest_move_of_a_slab_atom_Å": 0.2, "wavenumbers_cm-1": "81 98 135 166 230 295 446 710 737 759 1220 1368 1392 1394 1479 2944 3023 3032", "poses_and_their_eV_above_it_on_the_structures_mesh": [["Si to 2 Mo and 1 Si; H to 1 Mo", 0.0], ["Si to 2 Mo", 0.13]], "structure_Å": "C1 0.00 0.00 2.65; H2 -0.55 0.60 3.39; H3 1.08 0.19 2.77; H4 -0.20 -1.06 2.84; Si5 -0.53 0.47 0.92; H6 -2.07 -0.12 0.98; Si(s) 0.50 -0.85 -0.88; Mo(s) -0.39 2.00 -0.93; Mo(s) -2.33 -0.13 -0.83"}, "doubts": ["Some of these results are doubtful; see the notes after them."], "notes_on_the_results": {"doubts": ["In DFT 1 of its 5 starts didn't stay whole, and the lowest of those became SiCH3* + H*, so this minimum may be a high and short-lived one, whose energy is no guide to how strongly the face binds it."]}, "run_times": ["a search for a fragment's poses with the learned potential PET-MAD (60 atoms): 165 s on 16 vCPUs (Intel Xeon).", "relaxations with a learned potential, and not DFT (60 atoms): 13 s on one shared H100.", "rev-vdW-DF2 relaxation of a slab, 6 runs (54 to 60 atoms): 20 to 433 s each on 16 vCPUs (AMD EPYC, Intel Xeon).", "rev-vdW-DF2 single point on a slab, with a search for lower electronic states, 3 runs (54 to 60 atoms): 17 to 158 s each on 16 vCPUs (AMD EPYC, Intel Xeon).", "r²SCAN+rVV10 single point on a slab, with a search for lower electronic states, 2 runs (54 to 60 atoms): 51 to 95 s each on 16 vCPUs (AMD EPYC).", "optB88-vdW single point on a slab, with a search for lower electronic states, 2 runs (54 to 60 atoms): 41 to 69 s each on 16 vCPUs (Intel Xeon).", "RPBE single point on a slab, with a search for lower electronic states, 2 runs (54 to 60 atoms): 26 to 41 s each on 16 vCPUs (Intel Xeon).", "rev-vdW-DF2 force constants of an adsorbate by finite differences in the DFT code (60 atoms): 848 s on 16 vCPUs (Intel Xeon)."]}